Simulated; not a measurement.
{"formula": "Cu2NiPSe4", "space_group": "P1", "property": "relaxed structure and formation energy", "method": {"name": "r²SCAN", "program": "dft", "known_error": "On magnetic metals in our tests, it missed measured formation enthalpies by 0.08 eV per atom and volumes by 2% on average. Its competing phases and elements may have used any of our builds. Put on one zero, their energies agreed within 0.13 meV per atom in nine of ten, but about one magnetic run in fifty ended in another state."}, "notes": ["A learned potential took the relaxation's first steps, and DFT finished it. No distortion of lower symmetry was looked for, except any that an order of spins or orbitals brings, so the crystal may be unstable against one.", "The hull is built from a list of measured and predicted phases of these elements, in the same method. Most of those were relaxed by a learned potential and then loosely by DFT, which in a few left the potential's cell as it was.", "In our tests the cohesive energies of 22 transition metals missed by 0.4 eV per atom on average, and a compound carries its elements' errors in proportion.", "A label such as Cu1 counts that element's sites, in the structure's order.", "Our list of phases has no other structure of this formula, so none was compared.", "r²SCAN can give a metal moments that are too large, or that the real one lacks, and can choose the wrong order."], "caution": "Some of these results are doubtful; see the notes after them.", "values": {"formation_energy_eV_per_atom": -0.16, "energy_above_hull_meV_per_atom": 107, "cohesive_energy_eV_per_atom": 3.4, "band_gap_eV": 0.0, "states_at_fermi_level_per_eV_per_atom": 0.12, "unenhanced_sommerfeld_coefficient_mJ_per_K2_per_mol_of_atoms": 0.29, "density_g_per_cm3": 5.46, "volume_Å3_per_atom": 20.23, "magnetic_order": "antiferromagnetic", "kind_of_order_is_decided_in_this_method": true, "net_moment_μB_per_formula_unit": 0.0, "dimensions_of_bonding": 3, "is_polar": true, "nearest_neighbours_Å": {"P–Se": 2.28, "Ni–Se": 2.29, "Cu–Se": 2.37}, "neighbours": {"Cu1": "4 Se at 2.39 to 2.44 Å [CuSe₄ tetrahedron, angles 105 to 114°]", "Cu2": "4 Se (1 at 2.37 and 3 at 2.39 Å) [CuSe₄ tetrahedron]", "Ni": "4 Se at 2.29 to 2.37 Å [NiSe₄ tetrahedron, angles 103 to 117°]", "P": "4 Se at 2.28 to 2.35 Å", "Se1, Se2, Se3 and Se4": "1 Ni at 2.29 to 2.37 Å, 1 P at 2.28 to 2.35 Å and 2 Cu at 2.37 to 2.44 Å"}, "shortest_distances_of_other_pairs_Å": {"Cu–Ni": 3.62, "Cu–Cu": 3.83}, "lowest_mixture_of_other_formulas": [{"formula": "Cu3PSe4", "space_group": "Pmn2_1", "share_of_atoms": 0.548, "formation_energy_eV_per_atom": -0.206, "structure_is_from": "the Materials Project"}, {"formula": "CuNi2Se4", "space_group": "Fd-3m", "share_of_atoms": 0.31, "formation_energy_eV_per_atom": -0.337, "structure_is_from": "Alexandria"}, {"formula": "NiPSe3", "space_group": "C2/m", "share_of_atoms": 0.081, "formation_energy_eV_per_atom": -0.286, "structure_is_from": "the Materials Project"}, {"formula": "NiP2", "space_group": "Pnnm", "share_of_atoms": 0.06, "formation_energy_eV_per_atom": -0.436, "structure_is_by_analogy": true}], "energy_above_that_mixture_meV_per_atom": 107}, "structure": {"cell": {"a": 5.399, "b": 5.515, "c": 6.553, "alpha": 113.6, "beta": 112.3, "gamma": 91.37}, "sites": [["Cu", "1a", 0, 0, 0], ["Cu", "1a", 0.2673, 0.7382, 0.4962], ["Ni", "1a", 0.7788, 0.2518, 0.4902], ["P", "1a", 0.5119, 0.4909, 0.9921], ["Se", "1a", 0.1384, 0.6132, 0.7545], ["Se", "1a", 0.397, 0.366, 0.2422], ["Se", "1a", 0.6342, 0.1256, 0.7359], ["Se", "1a", 0.8777, 0.8563, 0.255]], "relaxed_in": "r²SCAN", "before_relaxation": {"source": "a calculated one from the Alexandria database", "space_group": "I-4", "cell": {"a": 5.484, "c": 11.036}, "sites": [["Cu", "2a", 0, 0, 0], ["Cu", "2c", 0, 0.5, 0.25], ["Ni", "2b", 0, 0, 0.5], ["P", "2d", 0, 0.5, 0.75], ["Se", "8g", 0.2387, 0.2463, 0.6218]]}}, "notes_on_the_results": {"notes": ["The states at the Fermi level are averaged over about 0.1 eV. Its bands overlap so little that this average may be what gives it most of them, so they and the Sommerfeld coefficient are only rough.", "The crystal's relaxation began in space group I-4 with 8 atoms in the primitive cell, and didn't keep that symmetry.", "Through its 4 Se, each Cu shares corners with 4 Cu (Cu–Se–Cu 106 to 108°), 4 Ni and 4 P. Through its 4 Se, Ni shares corners with 8 Cu and 4 P. Through its 4 Se, P shares corners with 8 Cu and 4 Ni.", "The formation energy is relative to fcc Cu, ferromagnetic fcc Ni, black P (measured enthalpies usually start from red P or else from white P, which lies higher) and trigonal Se.", "Against the structure on which the magnetic orders were first compared, the lowest one's relaxation strains the crystal by up to 2.4% and shifts atoms by up to 0.12 Å.", "It has no gap, as the valence and conduction bands overlap, by at least 0.17 eV.", "Its bands, in r²SCAN, touch or overlap only slightly, and that functional can close a real gap."]}, "run_times": {"relaxation_and_ground_state": ["The learned potential PET-OMat, first guess at the structure, which DFT may not use (8 atoms): 8 s on 4 vCPUs (AMD EPYC).", "r²SCAN single point, 7 runs (8 atoms): from 8 s (75 k-points, spin-polarised) to 37 s (300 k-points, spin-polarised, light settings) on 4 vCPUs, summing to 2.0 min.", "r²SCAN single point, 12 runs (spin-polarised): from 13 s (8 atoms, 8×8×8 k-mesh, light settings) to 3.8 min (32 atoms, 256 k-points) on 16 vCPUs, summing to 12 min.", "r²SCAN relaxation, 4 runs (spin-polarised): from 11 s (8 atoms, 245 k-points, 5 steps) to 4.2 min (32 atoms, 75 k-points, 14 steps) on 16 vCPUs (AMD EPYC), summing to 7.7 min.", "r²SCAN single point with band energies, 2 runs (16 atoms, 512 k-points, spin-polarised): 2.0 min (bands at 14 k-points) and 4.1 min (bands at 364 k-points) on 16 vCPUs (AMD EPYC).", "Together these used 7.0 vCPU-hours."]}}